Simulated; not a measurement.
{"series": "Exchange of NEt2 in Sn(NEt2)4 with a co-reactant, in the gas", "what_changes": "the co-reactant", "about": "These values are gathered from the members' own records, and the series may have further members that aren't given here. A pair of members is compared in the methods that have both. The methods disagree on it if two put it in opposite orders, each by more than any stated margin, and it's otherwise too close to tell if one is within that margin. Signs are counted likewise. A percentage is null where the mean size is within the margin. Agreement between methods doesn't show that they're right.", "quantities": [{"quantity": "the reaction's enthalpy at 298 K, in kJ/mol", "methods_and_checks": ["Single points, in Gaussian bases, on PBE0-D3(BJ) structures, with shared vibrational and spin–orbit terms. CCSD(T) is in a triple-zeta basis, with MP2's correction to quadruple zeta. A member may never have been made. The check that follows covers only the members that are marked as within it. On 30 measured exchange enthalpies (nearly all the mean, per ligand, of replacing all of a centre's halides, methyls or hydrides with HF or water), ωB97M-V is off by a mean of 5 kJ/mol (11%), and passes the marks that were set beforehand."], "members": [{"member": "HF, which leaves F on the centre and gives H–NEt2", "ωB97M-V": -75.9, "PBE0-D3(BJ)": -75.8, "r²SCAN-D4": -88.4, "ωB97M(2)": -75.9}, {"member": "NH3, which leaves NH2 on the centre and gives H–NEt2", "ωB97M-V": -2.4, "PBE0-D3(BJ)": -4.9, "r²SCAN-D4": -8.1, "ωB97M(2)": -3.3}, {"member": "H2O, which leaves OH on the centre and gives H–NEt2", "ωB97M-V": -31.6, "PBE0-D3(BJ)": -32.1, "r²SCAN-D4": -42.3, "ωB97M(2)": -34.4}, {"member": "H2S, which leaves SH on the centre and gives H–NEt2", "ωB97M-V": -61.7, "PBE0-D3(BJ)": -73.9, "r²SCAN-D4": -70.3, "ωB97M(2)": -63.5}], "agreement": {"margin": 4.0, "all methods": {"on_each_member's_sign": {"agree": 3, "disagree": 0, "too_close_to_tell": 1}, "on_each_pair's_order": {"agree": 5, "disagree": 0, "too_close_to_tell": 1}}, "PBE0-D3(BJ) against ωB97M-V": {"on_each_member's_sign": {"agree": 3, "disagree": 0, "too_close_to_tell": 1}, "on_each_pair's_order": {"agree": 5, "disagree": 0, "too_close_to_tell": 1}, "mean_difference": -3.77, "mean_absolute_difference_as_percent_of_the_mean_size": 8.9, "mean_absolute_difference_in_changes_between_members_as_percent_of_their_mean_size": 15.5}, "r²SCAN-D4 against ωB97M-V": {"on_each_member's_sign": {"agree": 3, "disagree": 0, "too_close_to_tell": 1}, "on_each_pair's_order": {"agree": 6, "disagree": 0}, "mean_difference": -9.37, "mean_absolute_difference_as_percent_of_the_mean_size": 21.9, "mean_absolute_difference_in_changes_between_members_as_percent_of_their_mean_size": 9.0}, "ωB97M(2) against ωB97M-V": {"on_each_member's_sign": {"agree": 3, "disagree": 0, "too_close_to_tell": 1}, "on_each_pair's_order": {"agree": 6, "disagree": 0}, "mean_difference": -1.37, "mean_absolute_difference_as_percent_of_the_mean_size": 3.2, "mean_absolute_difference_in_changes_between_members_as_percent_of_their_mean_size": 3.7}}}, {"quantity": "the saddle point's enthalpy over the separate reactants at 298 K, in kJ/mol", "methods_and_checks": ["Single points, in Gaussian bases, on PBE0-D3(BJ) structures, with shared vibrational and spin–orbit terms. CCSD(T) is in a triple-zeta basis, with MP2's correction to quadruple zeta. A member may never have been made. The check that follows covers only the members that are marked as within it. A check on 9 measured activation energies (of β-hydride elimination from alkyls of B, Al and Ga, and of the decay of SiH4, Si2H6 and GeH4) missed its marks, as only 5 gave a saddle in PBE0. With ωB97M-V added for such saddles, 9 of the same cases give one, and ωB97M-V is off by a mean of 10 kJ/mol (6.3%), and most on Si2H6, whose saddle lies under its products. Its changes between like molecules are 83% off, and too few are clear for a verdict. Any complex of the two reactants isn't calculated here. Where a Lewis acid meets a base such as NH3 or H2O, the barrier from their complex can be higher by 100 kJ/mol or more."], "members": [{"member": "HF, which leaves F on the centre and gives H–NEt2", "note": "The saddle lies below the separate reactants, which first bind to each other.", "ωB97M-V": -53.0, "PBE0-D3(BJ)": -55.3, "r²SCAN-D4": -66.1, "ωB97M(2)": -50.2}, {"member": "NH3, which leaves NH2 on the centre and gives H–NEt2", "ωB97M-V": 42.5, "PBE0-D3(BJ)": 30.2, "r²SCAN-D4": 22.5, "ωB97M(2)": 43.1}, {"member": "H2O, which leaves OH on the centre and gives H–NEt2", "ωB97M-V": 4.4, "PBE0-D3(BJ)": -1.3, "r²SCAN-D4": -13.2, "ωB97M(2)": 5.1}, {"member": "H2S, which leaves SH on the centre and gives H–NEt2", "note": "The saddle lies below the separate reactants, which first bind to each other.", "ωB97M-V": -0.7, "PBE0-D3(BJ)": -16.6, "r²SCAN-D4": -17.2, "ωB97M(2)": -0.6}], "agreement": {"margin": 4.0, "all methods": {"on_each_member's_sign": {"agree": 2, "disagree": 1, "too_close_to_tell": 1}, "on_each_pair's_order": {"agree": 5, "disagree": 0, "too_close_to_tell": 1}}, "PBE0-D3(BJ) against ωB97M-V": {"on_each_member's_sign": {"agree": 2, "disagree": 0, "too_close_to_tell": 2}, "on_each_pair's_order": {"agree": 6, "disagree": 0}, "mean_difference": -9.05, "mean_absolute_difference_as_percent_of_the_mean_size": 36.0, "mean_absolute_difference_in_changes_between_members_as_percent_of_their_mean_size": 16.3}, "r²SCAN-D4 against ωB97M-V": {"on_each_member's_sign": {"agree": 2, "disagree": 1, "too_close_to_tell": 1}, "on_each_pair's_order": {"agree": 5, "disagree": 0, "too_close_to_tell": 1}, "mean_difference": -16.8, "mean_absolute_difference_as_percent_of_the_mean_size": 66.8, "mean_absolute_difference_in_changes_between_members_as_percent_of_their_mean_size": 7.5}, "ωB97M(2) against ωB97M-V": {"on_each_member's_sign": {"agree": 3, "disagree": 0, "too_close_to_tell": 1}, "on_each_pair's_order": {"agree": 6, "disagree": 0}, "mean_difference": 1.05, "mean_absolute_difference_as_percent_of_the_mean_size": 4.2, "mean_absolute_difference_in_changes_between_members_as_percent_of_their_mean_size": 2.8}}}]}